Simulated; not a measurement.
{"formula": "Co2NiGe", "space_group": "I4/mmm", "property": "Bader charges", "method": {"name": "r²SCAN, with Bader's analysis of the density", "program": "our DFT code", "known_error": "In our tests on over 100 crystals, our DFT code's and VASP's mean charges of an element differed by 0.01 e in the median, and by about 0.3 e at most, in perchlorates, where our DFT code's match a calculation with all the electrons."}, "notes": ["A Bader charge is not an oxidation state: in a salt it's usually smaller, and in an alloy it also counts how the atoms share the space.", "Our own script averages the atoms' charges, and gives any maximum of the density on a bond between two like atoms of a non-metal or metalloid to those atoms.", "Electrons between the atoms, as in an electride, count as an atom's unless the density has a maximum there.", "The remaining notes are on the crystal's structure and ground state.", "r²SCAN puts the magnetic metals Cr, Fe and Co too low in energy beside many of their compounds, so one that has been made can seem unstable, most of all where that element is among its competing phases.", "r²SCAN can give a metal moments that are too large, or that the real one lacks, and can choose the wrong order."], "caution": "The crystal's structure or ground state is in some doubt; see the notes after the results.", "structure": {"cell": {"a": 3.523, "c": 7.315}, "sites": [["Co", "4d", 0, 0.5, 0.25], ["Ni", "2a", 0, 0, 0], ["Ge", "2b", 0, 0, 0.5]], "relaxed_in": "r²SCAN", "starting_structure": "a calculated one from the Alexandria database"}, "values": {"mean_charges_e": {"Co": 0.11, "Ni": -0.17, "Ge": -0.05}, "mean_basin_volumes_Å3": {"Co": 10.6, "Ni": 11.0, "Ge": 13.2}}, "ground_state": {"method": "r²SCAN", "program": "our DFT code", "energy_above_hull_meV_per_atom": 109, "magnetic_order": "ferromagnetic", "kind_of_order_is_decided_in_this_method": false}, "notes_on_the_results": {"notes": ["The remaining notes are on the crystal's structure and ground state.", "Another structure of this formula, one built by analogy with a form of Co₂FeGe, in space group Fm-3m, lies 14 meV per atom below the crystal.", "The magnetic order is undecided, since the lowest states are too close to rank with confidence."]}, "run_times": {"this_property": ["Our DFT code, r²SCAN single point with Bader charges (4 atoms, 4,800 k-points, spin-polarised): 92 s on 4 vCPUs (AMD EPYC)."]}}